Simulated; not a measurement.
{"material": "amorphous SiO₂/largely crystalline HfO₂ with an oxide layer of 75% Sn and 25% Nd", "family": "dipole layers between amorphous silica and largely crystalline hafnia", "design": {"dopant": "Sn", "codopant": "Nd", "share": 25}, "added_cations_1e14_per_cm2": {"Nd": 1.81, "Sn": 5.44}, "method": "Learned potentials made this structure. NEP89 quenched the two films, and PET-MAD relaxed them, and then, with every mass set to 25 u, melted the middle of the stack at 5000 K, held it at 3200 K for 4.5 ps, cooled it to 1400 K in 9 ps and then to 100 K, and relaxed it. r²SCAN in our DFT code at 500 eV (PAW, Γ point, dipole correction) then relaxed it for up to 12 steps, towards 0.12 eV/Å. Atoms tagged 0 stayed where the potentials put them, and those tagged 2 moved as one body. The undoped stacks' and crystalline oxides' values were calculated beforehand in our DFT code, with the same PAW files. A threshold shift is the vacuum step of a blank, which is the same stack with a layer of HfO₂, less this stack's. The learned potential is poor for open 4f shells, so it melted La in place of Nd, and only the DFT relaxation tells the two apart. There Nd is trivalent, with its 4f electrons held in the core, so their levels are left out of the gap.", "check_against_measurements": "This method missed its check: for six elements, differences between mean shifts were 0.32 V off, where 0.25 was allowed and predicting no change gives 0.44. That supports a large change's direction, and not its size. The other quantities are unchecked. No measured shift was compared for Nd. No measured shift was compared for Sn.", "limits": "There is no silicon channel, gate metal or fixed charge, and the layer was put at the interface by hand. The potentials have no explicit long-range electrostatics. PET-MAD's energies favour large dipoles more than r²SCAN's do, so it probably exaggerates differences between layers. The slab's free faces can set its gap. The melt's height is fixed by an assumed volume for each oxide, which the added thickness mostly repeats.", "note": "This is one small glass. Its step scatters from glass to glass by 0.6 to 1.2 V, depending on the layer, so only the mean of many is a prediction. A state's shares are as our DFT code divides it among the atoms, and another division would give other shares.", "caution": "Some of these results are doubtful; see the notes after them.", "zero_of_the_shifts": "The blank only adds HfO₂ to HfO₂, which should shift nothing, yet its vacuum step lies 0.26 ± 0.05 V from that of the stack with no layer, for an unknown cause. So the zero of these shifts is unsure by about that much, and those from the blank were mostly more negative than the measured ones. This layer's mean shift is negative from the blank and positive from the stack with no layer, so the calculation doesn't show which way it moves a threshold.", "threshold_shift_of_all_cells_V": {"mean": -0.174, "standard_error": 0.07, "cells": 122, "mean_from_the_stack_with_no_layer": 0.072}, "r2SCAN": {"vacuum_step_hafnia_less_silica_eV": -0.325, "slab_gap_eV": 2.289, "highest_filled_state_shares": {"O": 0.95, "Si": 0.0, "Hf": 0.05, "Sn": 0.0, "Nd": 0.0}, "lowest_empty_state_shares": {"O": 0.58, "Si": 0.05, "Hf": 0.01, "Sn": 0.36, "Nd": 0.01}, "threshold_shift_V": -1.26, "largest_force_left_eV_per_angstrom": 0.07, "dopants": {"Nd": {"effective_coordination_number": 6.08, "oxygen_bond_angstrom": 2.432, "share_of_its_oxygens_on_Si": 0.55, "share_of_its_oxygens_on_Hf": 0.64}, "Sn": {"effective_coordination_number": 4.78, "oxygen_bond_angstrom": 2.019, "share_of_its_oxygens_on_Si": 0.61, "share_of_its_oxygens_on_Hf": 0.35}}, "Si_O_Si_bridges": 38, "oxygens_on_one_Si": 20, "O_O_bonds": 0}, "structure_from_the_learned_potentials": {"cell_angstrom": [10.5, 10.5, 29.0], "elements": "O O Si O O O O Si O O O Si O O O Si O Si Si O O O O O O O Si O Si Si O O O Si O O Si O Si O Si O O O O Si O O Si O Si O O O O Si O O Si O O Si Si O O Si Si O Si Si O O O Hf O Hf O Hf Hf Hf Hf Hf O O O O O Hf O O O O O O O Hf O Hf O Hf O Hf O O Hf O Hf O Hf O O O Hf O O O O Hf O O O O O Hf O Hf Hf O O O Hf O Hf O O O O Hf O Hf O O O O O Sn O Sn Sn Sn O O Nd O O O O Sn Sn O Nd O O O O O O", "tags": "01110110011110011111010011011001010100000110011000001100011110110000110111122212122222121112121122212221112212111122212212121121121111112222212111111111111111111111111", "positions_angstrom": [[8.967, 6.445, 8.056], [4.828, 10.474, 15.756], [2.041, 3.443, 15.907], [4.968, 7.126, 9.2], [9.405, 0.626, 7.942], [7.373, 3.378, 11.443], [9.143, 4.934, 10.15], [9.169, 3.607, 6.187], [5.308, 5.463, 5.228], [6.622, 3.956, 13.894], [7.042, 8.889, 16.479], [5.996, 7.113, 10.427], [1.736, 9.827, 14.977], [7.286, 8.563, 7.819], [1.901, 3.538, 7.469], [0.57, 2.182, 10.928], [7.42, 0.606, 9.538], [1.986, 4.294, 8.873], [9.016, 0.17, 9.4], [3.224, 9.528, 9.824], [4.008, 9.13, 7.308], [3.569, 4.768, 9.128], [6.119, 5.39, 7.661], [0.86, 5.498, 8.729], [3.679, 9.739, 12.636], [3.103, 7.281, 14.544], [3.455, 10.267, 8.304], [9.977, 3.055, 11.788], [0.34, 8.948, 14.898], [6.698, 5.622, 6.109], [3.082, 10.198, 5.146], [9.742, 10.091, 14.646], [2.336, 0.606, 7.48], [5.527, 9.281, 16.734], [7.866, 4.524, 5.762], [1.815, 1.735, 11.858], [9.377, 0.523, 6.315], [7.292, 7.122, 5.753], [1.704, 3.716, 5.866], [3.676, 7.601, 5.013], [1.979, 0.696, 5.885], [0.124, 8.149, 16.301], [2.612, 7.602, 11.469], [3.804, 6.419, 7.193], [4.608, 0.813, 8.827], [5.893, 3.902, 10.797], [5.868, 2.908, 9.515], [8.884, 2.026, 5.863], [8.414, 7.812, 8.73], [9.402, 3.874, 7.772], [4.685, 5.792, 8.384], [0.396, 0.261, 5.737], [10.122, 0.957, 10.344], [1.314, 3.209, 9.881], [2.661, 4.949, 5.303], [9.754, 5.168, 8.677], [0.123, 4.007, 5.504], [8.694, 5.202, 12.746], [8.069, 4.615, 14.155], [5.97, 5.494, 10.775], [7.529, 7.397, 10.067], [7.172, 8.71, 6.186], [8.853, 4.167, 11.519], [2.158, 4.832, 12.456], [8.358, 9.813, 5.816], [4.127, 9.036, 5.692], [3.829, 6.07, 5.61], [2.122, 2.226, 5.309], [3.679, 8.814, 11.261], [5.904, 1.253, 9.787], [5.762, 9.239, 5.52], [9.312, 9.036, 9.367], [9.081, 1.864, 18.157], [7.392, 3.067, 18.668], [5.242, 8.183, 11.377], [3.86, 9.398, 22.452], [0.359, 5.517, 23.932], [2.107, 1.561, 23.556], [3.223, 6.558, 16.719], [7.356, 4.154, 22.462], [5.618, 5.801, 19.77], [2.109, 6.814, 23.56], [9.098, 5.564, 21.981], [7.36, 7.962, 23.987], [9.096, 0.313, 21.969], [0.358, 7.959, 23.983], [5.739, 1.0, 11.398], [0.358, 4.151, 22.458], [7.356, 9.603, 20.25], [4.539, 5.306, 15.999], [7.265, 1.602, 19.99], [5.611, 8.283, 22.172], [3.863, 6.541, 18.836], [2.107, 5.563, 21.977], [6.916, 1.357, 14.665], [0.375, 8.4, 18.488], [7.356, 2.709, 23.985], [7.358, 9.4, 22.453], [9.105, 3.037, 22.169], [9.109, 5.815, 19.879], [9.107, 8.284, 22.168], [0.357, 9.399, 22.454], [7.353, 0.267, 23.927], [0.33, 4.411, 20.296], [7.528, 8.343, 18.508], [0.309, 9.609, 20.316], [9.104, 1.563, 23.555], [5.606, 3.037, 22.171], [2.129, 0.293, 19.844], [5.61, 5.566, 21.979], [3.988, 1.677, 20.161], [7.352, 6.958, 20.115], [0.403, 2.997, 18.749], [6.933, 3.303, 16.542], [3.86, 0.264, 23.925], [2.11, 3.034, 22.166], [0.358, 2.707, 23.978], [9.086, 0.465, 19.848], [5.605, 0.314, 21.967], [3.859, 7.958, 23.983], [7.392, 4.393, 20.269], [2.108, 8.284, 22.168], [0.382, 6.958, 20.057], [5.61, 6.813, 23.565], [9.121, 7.041, 18.182], [3.786, 3.052, 18.759], [5.606, 1.56, 23.555], [9.15, 9.63, 18.315], [1.961, 5.095, 15.754], [0.35, 0.266, 23.925], [5.499, 0.353, 19.865], [0.635, 3.052, 16.666], [2.09, 5.798, 19.772], [0.257, 1.592, 20.148], [1.504, 6.695, 17.861], [2.117, 1.825, 18.527], [7.355, 5.517, 23.943], [9.107, 6.814, 23.564], [3.855, 2.706, 23.985], [3.858, 4.15, 22.459], [2.105, 0.311, 21.972], [2.12, 4.288, 18.471], [3.858, 5.516, 23.934], [5.482, 1.708, 18.001], [1.817, 2.744, 14.483], [5.322, 2.007, 15.94], [1.94, 9.549, 18.309], [1.964, 6.662, 13.054], [2.917, 3.03, 12.887], [6.143, 2.158, 12.993], [6.387, 6.635, 17.907], [7.832, 5.845, 15.254], [9.243, 1.526, 15.635], [4.409, 2.117, 14.036], [4.758, 3.45, 11.873], [4.323, 8.251, 16.331], [9.115, 4.419, 18.3], [3.529, 9.284, 14.562], [6.369, 5.263, 16.515], [9.231, 3.73, 14.821], [10.147, 5.739, 16.355], [3.869, 4.495, 20.356], [3.854, 9.665, 20.384], [3.507, 2.912, 16.558], [5.6, 4.249, 18.456], [0.406, 7.666, 13.788], [5.579, 9.476, 18.342]]}, "structure_after_r2SCAN": {"cell_angstrom": [10.5, 10.5, 29.0], "elements": "O O Si O O O O Si O O O Si O O O Si O Si Si O O O O O O O Si O Si Si O O O Si O O Si O Si O Si O O O O Si O O Si O Si O O O O Si O O Si O O Si Si O O Si Si O Si Si O O O Hf O Hf O Hf Hf Hf Hf Hf O O O O O Hf O O O O O O O Hf O Hf O Hf O Hf O O Hf O Hf O Hf O O O Hf O O O O Hf O O O O O Hf O Hf Hf O O O Hf O Hf O O O O Hf O Hf O O O O O Sn O Sn Sn Sn O O Nd O O O O Sn Sn O Nd O O O O O O", "tags": "01110110011110011111010011011001010100000110011000001100011110110000110111122212122222121112121122212221112212111122212212121121121111112222212111111111111111111111111", "positions_angstrom": [[8.967, 6.445, 8.056], [4.67, 10.13, 15.653], [1.849, 3.105, 15.809], [4.984, 7.124, 9.188], [9.405, 0.626, 7.942], [7.38, 3.316, 11.388], [9.155, 4.932, 10.156], [9.169, 3.607, 6.187], [5.308, 5.463, 5.228], [6.543, 3.776, 13.818], [6.782, 8.423, 16.369], [5.985, 7.081, 10.437], [1.546, 9.531, 14.98], [7.286, 8.563, 7.819], [1.901, 3.538, 7.469], [0.564, 2.143, 10.876], [7.416, 0.579, 9.513], [1.982, 4.293, 8.873], [9.008, 0.147, 9.392], [3.211, 9.5, 9.798], [4.008, 9.13, 7.308], [3.564, 4.769, 9.121], [6.119, 5.39, 7.661], [0.86, 5.498, 8.729], [3.505, 9.566, 12.624], [2.939, 6.992, 14.4], [3.455, 10.267, 8.304], [9.985, 3.015, 11.748], [0.145, 8.658, 14.826], [6.698, 5.622, 6.109], [3.082, 10.198, 5.146], [9.554, 9.822, 14.676], [2.336, 0.606, 7.48], [5.299, 8.902, 16.644], [7.866, 4.524, 5.762], [1.834, 1.638, 11.728], [9.377, 0.523, 6.315], [7.292, 7.122, 5.753], [1.704, 3.716, 5.866], [3.676, 7.601, 5.013], [1.979, 0.696, 5.885], [-0.045, 7.705, 16.143], [2.562, 7.459, 11.314], [3.804, 6.419, 7.193], [4.608, 0.813, 8.827], [5.891, 3.854, 10.8], [5.867, 2.878, 9.501], [8.884, 2.026, 5.863], [8.414, 7.812, 8.73], [9.402, 3.874, 7.772], [4.685, 5.792, 8.384], [0.396, 0.261, 5.737], [10.105, 0.919, 10.333], [1.282, 3.196, 9.84], [2.661, 4.949, 5.303], [9.754, 5.168, 8.677], [0.123, 4.007, 5.504], [8.637, 5.096, 12.755], [7.987, 4.422, 14.111], [5.957, 5.45, 10.755], [7.514, 7.394, 10.063], [7.172, 8.71, 6.186], [8.84, 4.107, 11.493], [2.074, 4.692, 12.334], [8.358, 9.813, 5.816], [4.127, 9.036, 5.692], [3.829, 6.07, 5.61], [2.122, 2.226, 5.309], [3.604, 8.709, 11.217], [5.906, 1.229, 9.762], [5.762, 9.239, 5.52], [9.324, 9.02, 9.352], [8.848, 1.445, 17.996], [7.168, 2.665, 18.549], [5.184, 8.114, 11.392], [3.628, 8.965, 22.339], [0.127, 5.084, 23.819], [1.876, 1.128, 23.443], [3.004, 6.196, 16.666], [7.124, 3.721, 22.349], [5.397, 5.374, 19.673], [1.877, 6.38, 23.447], [8.867, 5.131, 21.868], [7.129, 7.529, 23.874], [8.864, -0.12, 21.856], [0.126, 7.526, 23.87], [5.709, 0.9, 11.352], [0.126, 3.718, 22.345], [7.133, 9.192, 20.139], [4.349, 5.013, 15.834], [7.055, 1.204, 19.87], [5.379, 7.85, 22.058], [3.628, 6.106, 18.708], [1.875, 5.13, 21.864], [6.778, 1.084, 14.573], [0.143, 7.992, 18.391], [7.124, 2.276, 23.872], [7.126, 8.967, 22.34], [8.873, 2.604, 22.056], [8.884, 5.407, 19.78], [8.875, 7.85, 22.055], [0.125, 8.966, 22.341], [7.121, -0.166, 23.814], [0.109, 3.99, 20.177], [7.302, 7.93, 18.402], [0.084, 9.194, 20.194], [8.872, 1.13, 23.442], [5.374, 2.604, 22.058], [1.911, -0.145, 19.729], [5.378, 5.133, 21.866], [3.789, 1.271, 20.048], [7.129, 6.548, 20.021], [0.187, 2.572, 18.632], [6.74, 2.951, 16.429], [3.628, -0.169, 23.812], [1.878, 2.601, 22.053], [0.126, 2.274, 23.865], [8.852, 0.045, 19.735], [5.373, -0.119, 21.854], [3.627, 7.525, 23.87], [7.156, 3.983, 20.136], [1.876, 7.851, 22.055], [0.143, 6.547, 19.981], [5.378, 6.38, 23.452], [8.903, 6.632, 18.081], [3.559, 2.64, 18.655], [5.374, 1.127, 23.442], [8.921, 9.208, 18.205], [1.744, 4.752, 15.714], [0.118, -0.167, 23.812], [5.285, -0.053, 19.772], [0.448, 2.628, 16.532], [1.836, 5.363, 19.677], [0.001, 1.186, 20.028], [1.255, 6.272, 17.796], [1.898, 1.396, 18.431], [7.123, 5.084, 23.83], [8.875, 6.381, 23.451], [3.623, 2.273, 23.872], [3.626, 3.717, 22.346], [1.873, -0.122, 21.86], [1.888, 3.858, 18.36], [3.626, 5.083, 23.821], [5.302, 1.321, 17.881], [1.701, 2.507, 14.331], [5.132, 1.652, 15.854], [1.727, 9.11, 18.196], [1.804, 6.53, 12.866], [2.863, 2.928, 12.823], [6.058, 2.002, 12.955], [6.163, 6.223, 17.83], [7.703, 5.562, 15.275], [9.03, 1.284, 15.583], [4.318, 1.951, 13.954], [4.731, 3.368, 11.837], [4.035, 7.938, 16.288], [8.925, 4.011, 18.178], [3.314, 8.983, 14.507], [6.159, 4.898, 16.405], [9.118, 3.486, 14.747], [9.964, 5.341, 16.349], [3.642, 4.079, 20.238], [3.635, 9.25, 20.263], [3.304, 2.552, 16.467], [5.363, 3.849, 18.325], [0.253, 7.549, 13.546], [5.378, 9.1, 18.242]]}, "notes_on_the_results": {"known_limit": "Where our DFT code holds a lanthanide's 4f shell in the core, it uses pslibrary's PAW files with an added f projector. That projector was set by agreement with VASP, so a repeat in VASP isn't wholly independent. "}, "run_times": ["melt and quench of 2 cells with the learned potential PET-MAD, 64 runs (167 atoms): 2,183 to 5,127 s each on 4 vCPUs (AMD EPYC, Intel Xeon).", "r²SCAN relaxation in our DFT code, 128 runs (167 atoms): 126 to 1,354 s each on 16 vCPUs (AMD EPYC, Intel Xeon).", "HSE06 single point in our DFT code, 3 runs (167 atoms): 932 to 1,155 s each on 16 vCPUs (Intel Xeon)."]}